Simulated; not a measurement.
{"formula": "GdYCu2O4", "space_group": "P-3m1", "property": "band gap", "method": {"name": "HSE06, without phonons or spin–orbit coupling", "program": "dft", "known_error": "In our tests on 80 compounds of Cu or Ag, HSE06 missed the measured gap by 0.35 eV on average, and was usually too narrow."}, "notes": ["Whether the gap is direct is judged in the zone of the magnetic cell, which is 4 times as large as the crystal's primitive cell and folds its bands.", "HSE06 with spin–orbit coupling isn't set up here for magnets.", "The remaining notes are on the crystal's structure and ground state.", "r²SCAN binds monovalent Cu in oxides too weakly against divalent Cu and the metal, by about 0.1 eV for each Cu atom in our test against measurement. So it makes Cu₂O unstable against CuO and Cu, though the real one is stable.", "r²SCAN can choose the wrong magnetic order, or give one to a crystal that really has none."], "structure": {"cell": {"a": 3.572, "c": 11.332}, "sites": [["Gd", "1a", 0, 0, 0], ["Y", "1b", 0, 0, 0.5], ["Cu", "2d", "1/3", "2/3", 0.2519], ["O", "2d", "1/3", "2/3", 0.0926], ["O", "2d", "1/3", "2/3", 0.4113]], "relaxed_in": "r²SCAN", "starting_structure": "a calculated one from the Open Quantum Materials Database"}, "values": {"band_gap_eV": 3.94, "gap_type": "indirect", "least_direct_gap_eV": 4.04, "band_gap_with_spin_orbit_eV": null}, "ground_state": {"method": "r²SCAN", "program": "dft", "energy_above_hull_meV_per_atom": 23, "band_gap_eV": 2.96, "magnetic_order": "antiferromagnetic"}, "run_times": {"this_property": ["HSE06 single point with band energies (32 atoms, 18 k-points, bands at 7 k-points, spin-polarised): 2.8 min on 32 vCPUs (Intel Xeon)."]}}